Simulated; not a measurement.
{"series": "On surfaces of AlF₃, AlCl₂(CH₃) hands one Cl to a metal atom, and leaves with one of the surface's halogen atoms", "what_changes": "the face or the site", "about": "These values are gathered from the members' own records, and the series may have further members that aren't given here. A pair of members is compared in the methods that have both. The methods disagree on it if two put it in opposite orders, each by more than any stated margin, and it's otherwise too close to tell if one is within that margin. Signs are counted likewise. A percentage is null where the mean size is within the margin. Agreement between methods doesn't show that they're right.", "quantities": [{"quantity": "the largest rise on the whole way from the reactants to the products, any desorption included, in eV", "methods_and_checks": ["A model of a step in thermal atomic layer etching. Materials and reagents are varied systematically, so this pair needn't be a known or workable etch. A star marks what is bound to the surface. Each gas is the one written molecule, though some would condense or form dimers, as those of Al and Ga do strongly. Plane-wave PAW DFT on slabs in the DFT code, with no zero-point terms. A learned potential proposed the structures, r²SCAN+rVV10 converged them, and any other method is a single point on those. This sort missed our check against the temperatures at which chlorosilanes begin to exchange Cl for F on fluoride powders, which tests only an order. Over 14 cases, the path's highest point over the free reagent in r²SCAN+rVV10 put 16 of 22 like pairs (73%) in the measured order, where the mark was 75% and chance gives 50%. No other reagent or sort of surface was tested. Si(CH₃)₄, which doesn't react, lay above SiCl₄ on 5 of the 5 fluorides that have both values, where the mark was 5 of 6. No single step's measured barrier was found. RPBE has no dispersion term, so can put a state that dispersion binds, as it does a large adsorbed molecule, far too high. The methods' agreement is therefore also counted without it. A search with twice the effort and another seed led DFT to a highest saddle or a product over 0.1 eV lower in 8 of 28 repeated cases (by up to 1.19 eV), and to another sort of outcome in 3. On bare oxides alone, it found a lower one in 4 of 7. "]}, {"quantity": "the saddle's energy from the gas, in eV", "methods_and_checks": ["A model of a step in thermal atomic layer etching. Materials and reagents are varied systematically, so this pair needn't be a known or workable etch. A star marks what is bound to the surface. Each gas is the one written molecule, though some would condense or form dimers, as those of Al and Ga do strongly. Plane-wave PAW DFT on slabs in the DFT code, with no zero-point terms. A learned potential proposed the structures, r²SCAN+rVV10 converged them, and any other method is a single point on those. This sort missed our check against the temperatures at which chlorosilanes begin to exchange Cl for F on fluoride powders, which tests only an order. Over 14 cases, the path's highest point over the free reagent in r²SCAN+rVV10 put 16 of 22 like pairs (73%) in the measured order, where the mark was 75% and chance gives 50%. No other reagent or sort of surface was tested. Si(CH₃)₄, which doesn't react, lay above SiCl₄ on 5 of the 5 fluorides that have both values, where the mark was 5 of 6. No single step's measured barrier was found. RPBE has no dispersion term, so can put a state that dispersion binds, as it does a large adsorbed molecule, far too high. The methods' agreement is therefore also counted without it. A search with twice the effort and another seed led DFT to a highest saddle or a product over 0.1 eV lower in 8 of 28 repeated cases (by up to 1.19 eV), and to another sort of outcome in 3. On bare oxides alone, it found a lower one in 4 of 7. "]}, {"quantity": "the adsorption energy, in eV", "methods_and_checks": ["A model of a step in thermal atomic layer etching. Materials and reagents are varied systematically, so this pair needn't be a known or workable etch. A star marks what is bound to the surface. Each gas is the one written molecule, though some would condense or form dimers, as those of Al and Ga do strongly. Plane-wave PAW DFT on slabs in the DFT code, with no zero-point terms. A learned potential proposed the structures, r²SCAN+rVV10 converged them, and any other method is a single point on those. This sort missed our check against the temperatures at which chlorosilanes begin to exchange Cl for F on fluoride powders, which tests only an order. Over 14 cases, the path's highest point over the free reagent in r²SCAN+rVV10 put 16 of 22 like pairs (73%) in the measured order, where the mark was 75% and chance gives 50%. No other reagent or sort of surface was tested. Si(CH₃)₄, which doesn't react, lay above SiCl₄ on 5 of the 5 fluorides that have both values, where the mark was 5 of 6. No single step's measured barrier was found. RPBE has no dispersion term, so can put a state that dispersion binds, as it does a large adsorbed molecule, far too high. The methods' agreement is therefore also counted without it. A search with twice the effort and another seed led DFT to a highest saddle or a product over 0.1 eV lower in 8 of 28 repeated cases (by up to 1.19 eV), and to another sort of outcome in 3. On bare oxides alone, it found a lower one in 4 of 7. "], "members": [{"member": "α-AlF₃(01-12) at its fivefold site", "note": "No reliable value was found."}, {"member": "α-AlF₃(01-12) at its sixfold site", "note": "F* + AlCl₂(CH₃) → Cl* + AlFCl(CH₃). The gas is bound as an adduct, by its Al to the surface's F. A ligand has all but passed to the surface. Its own record lists a doubt.", "r²SCAN+rVV10": -2.92, "HSE06-D3(BJ)": -2.73, "rev-vdW-DF2": -2.43, "RPBE": -1.11, "ωB97M-V": -2.83}, {"member": "α-AlF₃(01-12) with one added AlF₃ unit", "note": "F* + AlCl₂(CH₃) → Cl* + AlFCl(CH₃). The gas is bound as an adduct, by its Al to the surface's F. Its own record lists a doubt.", "r²SCAN+rVV10": -2.81, "HSE06-D3(BJ)": -2.66, "rev-vdW-DF2": -2.32, "RPBE": -1.02, "ωB97M-V": -2.73}], "agreement": {"margin": 0.03, "all methods but RPBE": {"on_each_member's_sign": {"agree": 2, "disagree": 0}, "on_each_pair's_order": {"agree": 1, "disagree": 0}}, "all methods": {"on_each_member's_sign": {"agree": 2, "disagree": 0}, "on_each_pair's_order": {"agree": 1, "disagree": 0}}, "HSE06-D3(BJ) against r²SCAN+rVV10": {"on_each_member's_sign": {"agree": 2, "disagree": 0}, "on_each_pair's_order": {"agree": 1, "disagree": 0}, "mean_difference": 0.17, "mean_absolute_difference_as_percent_of_the_mean_size": 5.9, "mean_absolute_difference_in_changes_between_members_as_percent_of_their_mean_size": 36.4}, "rev-vdW-DF2 against r²SCAN+rVV10": {"on_each_member's_sign": {"agree": 2, "disagree": 0}, "on_each_pair's_order": {"agree": 1, "disagree": 0}, "mean_difference": 0.49, "mean_absolute_difference_as_percent_of_the_mean_size": 17.1, "mean_absolute_difference_in_changes_between_members_as_percent_of_their_mean_size": 0.0}, "ωB97M-V against r²SCAN+rVV10": {"on_each_member's_sign": {"agree": 2, "disagree": 0}, "on_each_pair's_order": {"agree": 1, "disagree": 0}, "mean_difference": 0.085, "mean_absolute_difference_as_percent_of_the_mean_size": 3.0, "mean_absolute_difference_in_changes_between_members_as_percent_of_their_mean_size": 9.1}, "RPBE against r²SCAN+rVV10": {"on_each_member's_sign": {"agree": 2, "disagree": 0}, "on_each_pair's_order": {"agree": 1, "disagree": 0}, "mean_difference": 1.8, "mean_absolute_difference_as_percent_of_the_mean_size": 62.8, "mean_absolute_difference_in_changes_between_members_as_percent_of_their_mean_size": 18.2}}}, {"quantity": "the reaction energy, in eV", "methods_and_checks": ["A model of a step in thermal atomic layer etching. Materials and reagents are varied systematically, so this pair needn't be a known or workable etch. A star marks what is bound to the surface. Each gas is the one written molecule, though some would condense or form dimers, as those of Al and Ga do strongly. Plane-wave PAW DFT on slabs in the DFT code, with no zero-point terms. A learned potential proposed the structures, r²SCAN+rVV10 converged them, and any other method is a single point on those. This sort missed our check against the temperatures at which chlorosilanes begin to exchange Cl for F on fluoride powders, which tests only an order. Over 14 cases, the path's highest point over the free reagent in r²SCAN+rVV10 put 16 of 22 like pairs (73%) in the measured order, where the mark was 75% and chance gives 50%. No other reagent or sort of surface was tested. Si(CH₃)₄, which doesn't react, lay above SiCl₄ on 5 of the 5 fluorides that have both values, where the mark was 5 of 6. No single step's measured barrier was found. RPBE has no dispersion term, so can put a state that dispersion binds, as it does a large adsorbed molecule, far too high. The methods' agreement is therefore also counted without it. A search with twice the effort and another seed led DFT to a highest saddle or a product over 0.1 eV lower in 8 of 28 repeated cases (by up to 1.19 eV), and to another sort of outcome in 3. On bare oxides alone, it found a lower one in 4 of 7. "], "members": [{"member": "α-AlF₃(01-12) at its fivefold site", "note": "F* + AlCl₂(CH₃) → Cl* + AlFCl(CH₃). Once the gas had left, the ligand moved to another atom. A first search with the ligand held on the reacting atom put it 0.7 eV higher in r²SCAN+rVV10. Its own record lists a doubt.", "r²SCAN+rVV10": 0.11, "HSE06-D3(BJ)": 0.08, "rev-vdW-DF2": 0.09, "RPBE": 0.19, "ωB97M-V": 0.07}, {"member": "α-AlF₃(01-12) at its sixfold site", "note": "F* + AlCl₂(CH₃) → Cl* + AlFCl(CH₃). Its own record lists a doubt.", "r²SCAN+rVV10": 0.11, "HSE06-D3(BJ)": 0.08, "rev-vdW-DF2": 0.09, "RPBE": 0.19, "ωB97M-V": 0.07}, {"member": "α-AlF₃(01-12) with one added AlF₃ unit", "note": "F* + AlCl₂(CH₃) → Cl* + AlFCl(CH₃). Its own record lists a doubt.", "r²SCAN+rVV10": 0.07, "HSE06-D3(BJ)": 0.06, "rev-vdW-DF2": 0.06, "RPBE": 0.07, "ωB97M-V": 0.05}], "agreement": {"margin": 0.03, "all methods but RPBE": {"on_each_member's_sign": {"agree": 3, "disagree": 0}, "on_each_pair's_order": {"agree": 0, "disagree": 0, "too_close_to_tell": 3}}, "all methods": {"on_each_member's_sign": {"agree": 3, "disagree": 0}, "on_each_pair's_order": {"agree": 0, "disagree": 0, "too_close_to_tell": 3}}, "HSE06-D3(BJ) against r²SCAN+rVV10": {"on_each_member's_sign": {"agree": 3, "disagree": 0}, "on_each_pair's_order": {"agree": 0, "disagree": 0, "too_close_to_tell": 3}, "mean_difference": -0.0233, "mean_absolute_difference_as_percent_of_the_mean_size": 24.1, "mean_absolute_difference_in_changes_between_members_as_percent_of_their_mean_size": null}, "rev-vdW-DF2 against r²SCAN+rVV10": {"on_each_member's_sign": {"agree": 3, "disagree": 0}, "on_each_pair's_order": {"agree": 0, "disagree": 0, "too_close_to_tell": 3}, "mean_difference": -0.0167, "mean_absolute_difference_as_percent_of_the_mean_size": 17.2, "mean_absolute_difference_in_changes_between_members_as_percent_of_their_mean_size": null}, "ωB97M-V against r²SCAN+rVV10": {"on_each_member's_sign": {"agree": 3, "disagree": 0}, "on_each_pair's_order": {"agree": 0, "disagree": 0, "too_close_to_tell": 3}, "mean_difference": -0.0333, "mean_absolute_difference_as_percent_of_the_mean_size": 34.5, "mean_absolute_difference_in_changes_between_members_as_percent_of_their_mean_size": null}, "RPBE against r²SCAN+rVV10": {"on_each_member's_sign": {"agree": 3, "disagree": 0}, "on_each_pair's_order": {"agree": 2, "disagree": 0, "too_close_to_tell": 1}, "mean_difference": 0.0533, "mean_absolute_difference_as_percent_of_the_mean_size": 55.2, "mean_absolute_difference_in_changes_between_members_as_percent_of_their_mean_size": null}}}]}